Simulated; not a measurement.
{"material": "amorphous Si₈₈Zr₁₂ oxynitride with 46% N", "nominal_atomic_percent": {"N": 28.48, "O": 33.44, "Si": 33.51, "Zr": 4.57}, "how_its_cells_were_made": "The learned potential PET-MAD-S 1.6 cooled 6 melts of about 99 atoms (starting temperature 3700 to 4300 K) at 81 to 95 K/ps, with its pressure corrected to DFT's, to 45% of their starting temperature, and then to 300 K in a few ps. VASP, in r²SCAN+rVV10 without spin, then relaxed each glass's atoms and volume at 0 K. Springs kept the hot anions from pairing. So fast a quench leaves more disorder than a real glass has, and the composition may really crystallise or unmix.", "cell": "Number 6 of 6. One cell's values scatter about the glass's.", "atoms_in_the_cell": {"N": 28, "O": 32, "Si": 33, "Zr": 4}, "structure": {"method": "A learned potential's quench, last relaxed in r²SCAN+rVV10 by our DFT code.", "cubic_cell_side_angstrom": 10.436, "positions_angstrom": {"N": [[5.67, 9.75, 4.63], [8.52, 6.62, 8.3], [9.93, 0.57, 7.85], [9.63, 5.66, 1.89], [8.06, 0.91, 9.99], [1.33, 4.87, 10.3], [1.7, 7.17, 5.12], [7.25, 1.1, 4.96], [5.12, 0.64, 6.97], [6.84, 7.08, 6.16], [4.02, 8.76, 8.41], [9.02, 3.02, 8.61], [9.45, 2.14, 5.7], [2.01, 0.05, 1.66], [9.55, 6.81, 5.52], [0.86, 4.52, 4.94], [8.04, 6.98, 0.24], [5.63, 7.04, 9.46], [0.16, 8.51, 3.27], [3.47, 9.01, 5.98], [2.75, 2.36, 0.3], [3.52, 4.46, 3.75], [3.95, 8.34, 1.03], [4.73, 6.99, 4.32], [3.0, 8.78, 3.4], [1.64, 2.21, 4.26], [1.25, 10.28, 9.66], [0.47, 7.14, 10.06]], "O": [[4.4, 2.58, 8.72], [4.16, 3.04, 6.12], [9.64, 0.82, 3.39], [8.07, 7.62, 3.21], [3.82, 0.16, 10.06], [7.04, 0.7, 2.29], [6.04, 7.21, 1.71], [8.66, 3.5, 3.48], [4.58, 0.36, 2.58], [7.2, 5.16, 2.24], [4.49, 6.17, 6.97], [1.06, 9.97, 5.4], [6.59, 2.85, 7.2], [8.18, 4.65, 6.61], [5.57, 2.44, 3.94], [0.13, 1.92, 0.35], [2.89, 6.64, 9.01], [3.78, 4.88, 1.04], [1.2, 8.69, 7.55], [6.35, 9.52, 0.28], [8.8, 9.45, 5.08], [0.93, 2.81, 7.09], [1.83, 6.62, 2.17], [6.86, 4.7, 9.08], [5.85, 4.67, 5.09], [7.45, 10.09, 7.37], [5.65, 1.78, 0.39], [8.44, 3.29, 0.85], [2.47, 0.51, 7.47], [1.5, 3.93, 2.14], [9.1, 9.03, 9.26], [0.89, 5.79, 7.45]], "Si": [[5.52, 6.29, 5.65], [4.36, 7.11, 8.29], [0.64, 6.0, 5.78], [9.9, 2.17, 7.41], [6.76, 0.61, 0.67], [5.0, 2.29, 7.28], [8.51, 10.35, 8.61], [4.2, 1.71, 10.1], [9.27, 7.48, 9.59], [0.59, 5.97, 1.05], [5.94, 0.69, 3.54], [6.45, 10.42, 6.08], [1.37, 5.99, 9.0], [3.82, 10.02, 7.29], [7.74, 6.69, 1.92], [5.55, 8.13, 0.4], [2.45, 3.95, 0.78], [1.55, 1.08, 0.34], [1.96, 3.82, 3.7], [0.66, 2.9, 5.46], [4.6, 3.61, 4.65], [9.08, 2.27, 10.22], [1.82, 8.66, 5.99], [7.15, 6.3, 9.35], [3.49, 9.73, 2.02], [4.33, 8.63, 4.58], [9.27, 8.07, 4.24], [7.67, 3.85, 7.99], [1.04, 10.31, 8.02], [8.62, 4.33, 2.08], [1.58, 7.71, 3.46], [8.27, 6.46, 6.61], [8.89, 0.63, 4.79]], "Zr": [[7.52, 3.24, 4.98], [2.58, 8.78, 9.89], [1.06, 0.23, 3.51], [4.13, 6.32, 2.41]]}}, "density": {"method": "The volume that VASP's r²SCAN+rVV10 gave after the learned potential's quench.", "known_error": "It was 4% from the measured density (root mean square) in 45 oxide glasses and dense films.", "g_per_cm3": 3.21}, "thermal_conductivity": {"method": "Calculated by the harmonic theory of Allen and Feldman, in r²SCAN+rVV10 without spin, by our plane-wave PAW DFT code. That relaxed the cell's atoms again at its volume, to 0.003 eV/Å, and found its force constants by perturbation theory, at 500 eV and Γ. They were interpolated to 4×4×4 wavevectors, with the long-ranged forces of the Born charges. A mode's diffusivity sums its couplings to the others by the heat flux, and we gave that sum's delta function a Gaussian's standard deviation of 1.7 meV, which is four spacings of the lower half of the modes. The modes have Bose–Einstein statistics, and the structure is frozen at every temperature. Anharmonicity, the long free paths of sound waves, any electrons' heat and a film's interfaces are left out.", "known_error": "It usually reads low, and it failed its check on films. For about 55 bulk oxide glasses at room temperature, it gave a median 0.8 of the measured value, and 0.65 to 1.1 for eight in ten. About a quarter of those were measured as diffusivities, which we multiplied by our own heat capacities. For 19 oxide and nitride films the median was 0.8 too, but that range was 0.5 to 1.6, and it predicted the changes between one laboratory's films no better than assuming none. In–Zn and In–Ga–Zn oxides read 0.45 to 0.75, and no oxide of Hf or Zr could be checked. Other temperatures are nearly unchecked, and the cold values can be much lower still, as Si₃N₄'s was at 100 K.", "at_300_k_w_per_m_k": 1.12, "along_x_y_and_z_at_300_k_w_per_m_k": [1.08, 1.06, 1.22], "by_temperature_w_per_m_k": {"100 K": 0.446, "150 K": 0.689, "200 K": 0.873, "250 K": 1.01, "300 K": 1.12, "400 K": 1.27, "500 K": 1.36, "600 K": 1.42}}, "dielectric_response": {"method": "Perturbation theory in r²SCAN+rVV10 by our DFT code, on a shifted 2×2×2 mesh, with the ions' part from the harmonic modes at Γ. One soft mode can dominate that part in a cell.", "known_error": "These weren't themselves checked against measurements. In 356 oxide cells both constants were a median 2% above those of a method in VASP, whose static constant erred by about 25% against measured oxides. That one was 1.6 to 1.8 times too high for five of nine films with much La or Zr, and only 0.4 to 0.6 of the four highest measured constants, those of Nb₂O₅, SrTa₂O₆, LaLuO₃ and a bismuth borate.", "electronic_dielectric_constant": 3.52, "static_dielectric_constant": 9.27, "mean_born_charges_e": {"N": -2.34, "O": -1.97, "Si": 3.35, "Zr": 4.5}}, "run_times": ["r²SCAN+rVV10 relaxation, perturbation theory with a field and Allen–Feldman sums in our DFT code (97 atoms): 377 s on 16 vCPUs (AMD EPYC)."]}